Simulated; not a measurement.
{"formula": "PtSnGe", "space_group": "F-43m", "property": "plasma frequency and Fermi velocity", "method": {"name": "r²SCAN", "program": "The DFT code and BoltzTraP2 26.3.1", "known_error": "In our tests on 28 metals, its plasma frequencies missed the measured ones by 13% in the median and were mostly too high, most of all in the magnets Fe and FeSn, at 1.7 and 2.6 times the measured."}, "notes": ["BoltzTraP2 interpolated the bands from 286 irreducible k-points. The sums over the Fermi surface are at 300 K, without spin–orbit coupling. The plasma frequency is Drude's, unscreened. All electrons are taken to have one mean free path λ, which isn't calculated. Correlations that make electrons heavier are left out."], "values": {"plasma_frequency_eV": 5.96, "rms_fermi_velocity_1e5_m_per_s": 9.22, "resistivity_times_mean_free_path_1e-16_ohm_m2": 13.2}, "structure": {"cell": {"a": 6.267}, "sites": [["Pt", "4a", 0, 0, 0], ["Sn", "4c", 0.25, 0.25, 0.25], ["Ge", "4d", 0.75, 0.75, 0.75]], "relaxed_in": "r²SCAN", "starting_structure": "a calculated one from the Alexandria database"}, "ground_state": {"method": "r²SCAN", "program": "dft", "energy_above_hull_meV_per_atom": 81, "magnetic_order": "none"}, "notes_on_the_results": {"notes": ["On their own k-mesh, these sums have 0.33 states per eV and atom at the Fermi level."]}, "run_times": {"this_property": ["r²SCAN single point with band energies, 5 runs (3 atoms, 9×9×9 k-mesh): from 6 s (bands at 56 k-points) to 17 s (bands at 320 k-points) on 4 vCPUs (AMD EPYC), summing to 53 s.", "BoltzTraP2, band interpolation and Boltzmann transport, 3 runs (3 atoms, 3 bands): from 7 s (56 irreducible k-points) to 10 s (286 irreducible k-points) on 4 vCPUs (AMD EPYC), summing to 24 s.", "Together these used 5.1 vCPU-minutes."]}}